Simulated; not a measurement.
{"material": "Mg in Ti", "family": "solutes and basal stacking faults in ruthenium and titanium", "design": {"metal": "Ti", "solute": "Mg"}, "subject": "A solute's effect on the basal stacking fault I₂ of an hcp metal", "method": "The DFT code: r²SCAN with PAW at 420 eV and Gaussian smearing of 0.2 eV, extrapolated to none. Periodic stacks of six basal layers of four atoms, with and without the intrinsic fault I₂, have their atoms relaxed in a fixed cell, on a mesh of 17×17×6 k-points in Ru and 15×15×6 in Ti. A solute's volume comes from the stress in a crystal of 96 atoms, which the learned potential PET-OMat (for Ru) or PET-MAD (for Ti) relaxes first. V, Cr, Mn, Fe and Co are given a starting spin. If that potential finds that a rattle lowers any stack with the solute, all four start from its rattled minima, on a coarser mesh.", "check_against_measurements": {"summary": "No measured slope was found for any hcp metal, so the checks are on others. Five solutes' slopes in Cu and Ag were off by 60% of their size, and the ratio between two pure fcc metals' faults by about 30%. A sixth slope, of Mg in Al (Kritzinger 1967), whose measured change is within its own error, was missed by 36 mJ/m² for each at.%. The one hcp metal with a measured fault, Co, came out with the wrong sign (−75 mJ/m², against 27, Korner 1983), and so isn't offered.", "properties": {"slope of the stacking-fault energy": {"bar": "unchecked", "least_change_taken_as_resolved": "20 mJ/m² per at.%"}}}, "limits": "All is at 0 K. The solute takes the place of a metal atom and lies at random, so it doesn't gather at the fault, and whether it would dissolve or precipitate isn't tested. Each solute has six images of itself two bond lengths away in its layer, with their spins parallel, and the slope is that between 0 and 4.2 at.%. A solute with spin starts from one state in each cell, and no lower one is sought.", "values": [{"property": "volume that one dissolved atom adds", "value": 2.692, "unit": "Å³"}, {"property": "stacking-fault energy of the pure metal", "value": 349.498, "unit": "mJ/m²"}, {"property": "slope of the stacking-fault energy", "value": -5.953, "unit": "mJ/m² per at.%"}], "report": "Ti is hcp here, with a = 2.935 Å, c = 4.637 Å and a bulk modulus of 118 GPa.\nIn the grain, Mg (in place of one Ti, 12 neighbours at 2.91–2.95 Å and the next at 4.12) changes the volume by +2.69 Å³, or +16% of one Ti atom's. The learned potential PET-MAD relaxed that cell, and r²SCAN relaxed it further.\nAt 0 K, the intrinsic stacking fault of pure Ti costs 349.5 mJ/m². With Mg as a quarter of the first, second or third layer from the fault, it costs 308.4, 304.1 or 361.6. Their mean, 324.7, stands for a random solution of 4.2 at.%, at that solution's own volume, so each at.% changes the fault's energy by -5.95 mJ/m².", "cells": [{"cell": "clean grain", "k_mesh": [5, 5, 4], "energy_eV": -240419.26746947475, "stress_GPa": [[-0.0823, -0.0, 0.0], [-0.0, -0.0823, 0.0], [0.0, 0.0, -0.0944]], "total_site_moment_bohr_magnetons": 0.0, "start_made_by": "the ideal lattice", "start_angstrom": {"symbols": ["Ti", "Ti", "Ti", "Ti", "Ti", "Ti", "Ti", "Ti", "Ti", "Ti", "Ti", "Ti", "Ti", "Ti", "Ti", "Ti", "Ti", "Ti", "Ti", "Ti", "Ti", "Ti", "Ti", "Ti", "Ti", "Ti", "Ti", "Ti", "Ti", "Ti", "Ti", "Ti", "Ti", "Ti", "Ti", "Ti", "Ti", "Ti", "Ti", "Ti", "Ti", "Ti", "Ti", "Ti", "Ti", "Ti", "Ti", "Ti", "Ti", "Ti", "Ti", "Ti", "Ti", "Ti", "Ti", "Ti", "Ti", "Ti", "Ti", "Ti", "Ti", "Ti", "Ti", "Ti", "Ti", "Ti", "Ti", "Ti", "Ti", "Ti", "Ti", "Ti", "Ti", "Ti", "Ti", "Ti", "Ti", "Ti", "Ti", "Ti", "Ti", "Ti", "Ti", "Ti", "Ti", "Ti", "Ti", "Ti", "Ti", "Ti", "Ti", "Ti", "Ti", "Ti", "Ti", "Ti"], "cell": [[11.7404, 0.0, 0.0], [-5.8702, 10.167485, 0.0], [0.0, 0.0, 13.9107]], "positions": [[0.0, 0.0, 0.0], [0.0, 1.694581, 2.31845], [0.0, 0.0, 4.6369], [0.0, 1.694581, 6.95535], [0.0, 0.0, 9.2738], [0.0, 1.694581, 11.59225], [-1.46755, 2.541871, 0.0], [-1.46755, 4.236452, 2.31845], [-1.46755, 2.541871, 4.6369], [-1.46755, 4.236452, 6.95535], [-1.46755, 2.541871, 9.2738], [-1.46755, 4.236452, 11.59225], [-2.9351, 5.083742, 0.0], [-2.9351, 6.778323, 2.31845], [-2.9351, 5.083742, 4.6369], [-2.9351, 6.778323, 6.95535], [-2.9351, 5.083742, 9.2738], [-2.9351, 6.778323, 11.59225], [-4.40265, 7.625613, 0.0], [-4.40265, 9.320194, 2.31845], [-4.40265, 7.625613, 4.6369], [-4.40265, 9.320194, 6.95535], [-4.40265, 7.625613, 9.2738], [-4.40265, 9.320194, 11.59225], [2.9351, 0.0, 0.0], [2.9351, 1.694581, 2.31845], [2.9351, 0.0, 4.6369], [2.9351, 1.694581, 6.95535], [2.9351, 0.0, 9.2738], [2.9351, 1.694581, 11.59225], [1.46755, 2.541871, 0.0], [1.46755, 4.236452, 2.31845], [1.46755, 2.541871, 4.6369], [1.46755, 4.236452, 6.95535], [1.46755, 2.541871, 9.2738], [1.46755, 4.236452, 11.59225], [0.0, 5.083742, 0.0], [0.0, 6.778323, 2.31845], [0.0, 5.083742, 4.6369], [0.0, 6.778323, 6.95535], [0.0, 5.083742, 9.2738], [0.0, 6.778323, 11.59225], [-1.46755, 7.625613, 0.0], [-1.46755, 9.320194, 2.31845], [-1.46755, 7.625613, 4.6369], [-1.46755, 9.320194, 6.95535], [-1.46755, 7.625613, 9.2738], [-1.46755, 9.320194, 11.59225], [5.8702, 0.0, 0.0], [5.8702, 1.694581, 2.31845], [5.8702, 0.0, 4.6369], [5.8702, 1.694581, 6.95535], [5.8702, 0.0, 9.2738], [5.8702, 1.694581, 11.59225], [4.40265, 2.541871, 0.0], [4.40265, 4.236452, 2.31845], [4.40265, 2.541871, 4.6369], [4.40265, 4.236452, 6.95535], [4.40265, 2.541871, 9.2738], [4.40265, 4.236452, 11.59225], [2.9351, 5.083742, 0.0], [2.9351, 6.778323, 2.31845], [2.9351, 5.083742, 4.6369], [2.9351, 6.778323, 6.95535], [2.9351, 5.083742, 9.2738], [2.9351, 6.778323, 11.59225], [1.46755, 7.625613, 0.0], [1.46755, 9.320194, 2.31845], [1.46755, 7.625613, 4.6369], [1.46755, 9.320194, 6.95535], [1.46755, 7.625613, 9.2738], [1.46755, 9.320194, 11.59225], [8.8053, 0.0, 0.0], [8.8053, 1.694581, 2.31845], [8.8053, 0.0, 4.6369], [8.8053, 1.694581, 6.95535], [8.8053, 0.0, 9.2738], [8.8053, 1.694581, 11.59225], [7.33775, 2.541871, 0.0], [7.33775, 4.236452, 2.31845], [7.33775, 2.541871, 4.6369], [7.33775, 4.236452, 6.95535], [7.33775, 2.541871, 9.2738], [7.33775, 4.236452, 11.59225], [5.8702, 5.083742, 0.0], [5.8702, 6.778323, 2.31845], [5.8702, 5.083742, 4.6369], [5.8702, 6.778323, 6.95535], [5.8702, 5.083742, 9.2738], [5.8702, 6.778323, 11.59225], [4.40265, 7.625613, 0.0], [4.40265, 9.320194, 2.31845], [4.40265, 7.625613, 4.6369], [4.40265, 9.320194, 6.95535], [4.40265, 7.625613, 9.2738], [4.40265, 9.320194, 11.59225]]}, "relaxed_by_dft_angstrom": {"symbols": ["Ti", "Ti", "Ti", "Ti", "Ti", "Ti", "Ti", "Ti", "Ti", "Ti", "Ti", "Ti", "Ti", "Ti", "Ti", "Ti", "Ti", "Ti", "Ti", "Ti", "Ti", "Ti", "Ti", "Ti", "Ti", "Ti", "Ti", "Ti", "Ti", "Ti", "Ti", "Ti", "Ti", "Ti", "Ti", "Ti", "Ti", "Ti", "Ti", "Ti", "Ti", "Ti", "Ti", "Ti", "Ti", "Ti", "Ti", "Ti", "Ti", "Ti", "Ti", "Ti", "Ti", "Ti", "Ti", "Ti", "Ti", "Ti", "Ti", "Ti", "Ti", "Ti", "Ti", "Ti", "Ti", "Ti", "Ti", "Ti", "Ti", "Ti", "Ti", "Ti", "Ti", "Ti", "Ti", "Ti", "Ti", "Ti", "Ti", "Ti", "Ti", "Ti", "Ti", "Ti", "Ti", "Ti", "Ti", "Ti", "Ti", "Ti", "Ti", "Ti", "Ti", "Ti", "Ti", "Ti"], "cell": [[11.7404, 0.0, 0.0], [-5.8702, 10.167485, 0.0], [0.0, 0.0, 13.9107]], "positions": [[-0.0, -0.0, -0.0], [0.0, 1.694581, 2.31845], [-0.0, -0.0, 4.6369], [0.0, 1.694581, 6.95535], [-0.0, -0.0, 9.2738], [0.0, 1.694581, 11.59225], [-1.46755, 2.541871, -0.0], [-1.46755, 4.236452, 2.31845], [-1.46755, 2.541871, 4.6369], [-1.46755, 4.236452, 6.95535], [-1.46755, 2.541871, 9.2738], [-1.46755, 4.236452, 11.59225], [-2.9351, 5.083742, -0.0], [-2.9351, 6.778323, 2.31845], [-2.9351, 5.083742, 4.6369], [-2.9351, 6.778323, 6.95535], [-2.9351, 5.083742, 9.2738], [-2.9351, 6.778323, 11.59225], [-4.40265, 7.625613, -0.0], [-4.40265, 9.320194, 2.31845], [-4.40265, 7.625613, 4.6369], [-4.40265, 9.320194, 6.95535], [-4.40265, 7.625613, 9.2738], [-4.40265, 9.320194, 11.59225], [2.9351, -0.0, -0.0], [2.9351, 1.694581, 2.31845], [2.9351, -0.0, 4.6369], [2.9351, 1.694581, 6.95535], [2.9351, -0.0, 9.2738], [2.9351, 1.694581, 11.59225], [1.46755, 2.541871, -0.0], [1.46755, 4.236452, 2.31845], [1.46755, 2.541871, 4.6369], [1.46755, 4.236452, 6.95535], [1.46755, 2.541871, 9.2738], [1.46755, 4.236452, 11.59225], [-0.0, 5.083742, -0.0], [-0.0, 6.778323, 2.31845], [-0.0, 5.083742, 4.6369], [-0.0, 6.778323, 6.95535], [-0.0, 5.083742, 9.2738], [-0.0, 6.778323, 11.59225], [-1.46755, 7.625613, -0.0], [-1.46755, 9.320194, 2.31845], [-1.46755, 7.625613, 4.6369], [-1.46755, 9.320194, 6.95535], [-1.46755, 7.625613, 9.2738], [-1.46755, 9.320194, 11.59225], [5.8702, -0.0, -0.0], [5.8702, 1.694581, 2.31845], [5.8702, -0.0, 4.6369], [5.8702, 1.694581, 6.95535], [5.8702, -0.0, 9.2738], [5.8702, 1.694581, 11.59225], [4.40265, 2.541871, -0.0], [4.40265, 4.236452, 2.31845], [4.40265, 2.541871, 4.6369], [4.40265, 4.236452, 6.95535], [4.40265, 2.541871, 9.2738], [4.40265, 4.236452, 11.59225], [2.9351, 5.083742, -0.0], [2.9351, 6.778323, 2.31845], [2.9351, 5.083742, 4.6369], [2.9351, 6.778323, 6.95535], [2.9351, 5.083742, 9.2738], [2.9351, 6.778323, 11.59225], [1.46755, 7.625613, -0.0], [1.46755, 9.320194, 2.31845], [1.46755, 7.625613, 4.6369], [1.46755, 9.320194, 6.95535], [1.46755, 7.625613, 9.2738], [1.46755, 9.320194, 11.59225], [8.8053, -0.0, -0.0], [8.8053, 1.694581, 2.31845], [8.8053, -0.0, 4.6369], [8.8053, 1.694581, 6.95535], [8.8053, -0.0, 9.2738], [8.8053, 1.694581, 11.59225], [7.33775, 2.541871, -0.0], [7.33775, 4.236452, 2.31845], [7.33775, 2.541871, 4.6369], [7.33775, 4.236452, 6.95535], [7.33775, 2.541871, 9.2738], [7.33775, 4.236452, 11.59225], [5.8702, 5.083742, -0.0], [5.8702, 6.778323, 2.31845], [5.8702, 5.083742, 4.6369], [5.8702, 6.778323, 6.95535], [5.8702, 5.083742, 9.2738], [5.8702, 6.778323, 11.59225], [4.40265, 7.625613, -0.0], [4.40265, 9.320194, 2.31845], [4.40265, 7.625613, 4.6369], [4.40265, 9.320194, 6.95535], [4.40265, 7.625613, 9.2738], [4.40265, 9.320194, 11.59225]]}}, {"cell": "grain with one Mg", "site": "in place of one Ti, 12 neighbours at 2.91–2.95 Å and the next at 4.12", "energy_from_the_grain_eV": 0.0, "k_mesh": [5, 5, 4], "energy_eV": -239840.79197340165, "stress_GPa": [[-0.2401, 0.0, -0.0], [0.0, -0.2401, -0.0], [-0.0, -0.0, -0.3503]], "total_site_moment_bohr_magnetons": 0.0, "start_made_by": "relaxation in the learned potential PET-MAD", "start_angstrom": {"symbols": ["Mg", "Ti", "Ti", "Ti", "Ti", "Ti", "Ti", "Ti", "Ti", "Ti", "Ti", "Ti", "Ti", "Ti", "Ti", "Ti", "Ti", "Ti", "Ti", "Ti", "Ti", "Ti", "Ti", "Ti", "Ti", "Ti", "Ti", "Ti", "Ti", "Ti", "Ti", "Ti", "Ti", "Ti", "Ti", "Ti", "Ti", "Ti", "Ti", "Ti", "Ti", "Ti", "Ti", "Ti", "Ti", "Ti", "Ti", "Ti", "Ti", "Ti", "Ti", "Ti", "Ti", "Ti", "Ti", "Ti", "Ti", "Ti", "Ti", "Ti", "Ti", "Ti", "Ti", "Ti", "Ti", "Ti", "Ti", "Ti", "Ti", "Ti", "Ti", "Ti", "Ti", "Ti", "Ti", "Ti", "Ti", "Ti", "Ti", "Ti", "Ti", "Ti", "Ti", "Ti", "Ti", "Ti", "Ti", "Ti", "Ti", "Ti", "Ti", "Ti", "Ti", "Ti", "Ti", "Ti"], "cell": [[11.7404, 0.0, 0.0], [-5.8702, 10.167485, 0.0], [0.0, 0.0, 13.9107]], "positions": [[0.000944, 0.003896, 0.004883], [0.000944, 1.722623, 2.353295], [0.000944, 0.003896, 4.609981], [0.000944, 1.690828, 6.960233], [0.000944, 0.003896, 9.310486], [0.000944, 1.722623, 11.567172], [-1.50705, 2.548801, 0.004883], [-1.469639, 4.239086, 2.323165], [-1.467092, 2.547409, 4.648941], [-1.462856, 4.242436, 6.960233], [-1.467092, 2.547409, 9.271525], [-1.469639, 4.239086, 11.597302], [-2.927126, 5.091697, 0.004883], [-2.936766, 6.780224, 2.323165], [-2.935471, 5.086879, 4.643073], [-2.930473, 6.784422, 6.960233], [-2.935471, 5.086879, 9.277393], [-2.936766, 6.780224, 11.597302], [-4.419301, 7.592967, 0.004883], [-4.380795, 9.312018, 2.353295], [-4.400527, 7.628268, 4.648941], [-4.40833, 9.327915, 6.960233], [-4.400527, 7.628268, 9.271525], [-4.380795, 9.312018, 11.567172], [2.958893, 0.037405, 0.004883], [2.935164, 1.697969, 2.333106], [2.937709, 0.003496, 4.648941], [2.941046, 1.701365, 6.960233], [2.937709, 0.003496, 9.271525], [2.935164, 1.697969, 11.587361], [1.508938, 2.548801, 0.004883], [1.471527, 4.239086, 2.323165], [1.46898, 2.547409, 4.648941], [1.464745, 4.242436, 6.960233], [1.46898, 2.547409, 9.271525], [1.471527, 4.239086, 11.597302], [0.000944, 5.069193, 0.004883], [0.000944, 6.782219, 2.313174], [0.000944, 5.088509, 4.638193], [0.000944, 6.782219, 6.960233], [0.000944, 5.088509, 9.282273], [0.000944, 6.782219, 11.607292], [-1.482581, 7.638733, 0.004883], [-1.466183, 9.327349, 2.323165], [-1.465852, 7.629074, 4.638193], [-1.466672, 9.319799, 6.960233], [-1.465852, 7.629074, 9.282273], [-1.466183, 9.327349, 11.597302], [5.871144, -0.004221, 0.004883], [5.871144, 1.696868, 2.320281], [5.871144, 0.005415, 4.643073], [5.871144, 1.6973, 6.960233], [5.871144, 0.005415, 9.277393], [5.871144, 1.696868, 11.600185], [4.398879, 2.543045, 0.004883], [4.402201, 4.241152, 2.320281], [4.407388, 2.547958, 4.64375], [4.402575, 4.240937, 6.960233], [4.407388, 2.547958, 9.276716], [4.402201, 4.241152, 11.600185], [2.929014, 5.091697, 0.004883], [2.938654, 6.780224, 2.323165], [2.937359, 5.086879, 4.643073], [2.932361, 6.784422, 6.960233], [2.937359, 5.086879, 9.277393], [2.938654, 6.780224, 11.597302], [1.484469, 7.638733, 0.004883], [1.468071, 9.327349, 2.323165], [1.46774, 7.629074, 4.638193], [1.46856, 9.319799, 6.960233], [1.46774, 7.629074, 9.282273], [1.468071, 9.327349, 11.597302], [8.783395, 0.037405, 0.004883], [8.807124, 1.697969, 2.333106], [8.80458, 0.003496, 4.648941], [8.801242, 1.701365, 6.960233], [8.80458, 0.003496, 9.271525], [8.807124, 1.697969, 11.587361], [7.343409, 2.543045, 0.004883], [7.340087, 4.241152, 2.320281], [7.3349, 2.547958, 4.64375], [7.339713, 4.240937, 6.960233], [7.3349, 2.547958, 9.276716], [7.340087, 4.241152, 11.600185], [5.871144, 5.093083, 0.004883], [5.871144, 6.783235, 2.333106], [5.871144, 5.083258, 4.64375], [5.871144, 6.776444, 6.960233], [5.871144, 5.083258, 9.276716], [5.871144, 6.783235, 11.587361], [4.421189, 7.592967, 0.004883], [4.382683, 9.312018, 2.353295], [4.402415, 7.628268, 4.648941], [4.410218, 9.327915, 6.960233], [4.402415, 7.628268, 9.271525], [4.382683, 9.312018, 11.567172]]}, "relaxed_by_dft_angstrom": {"symbols": ["Mg", "Ti", "Ti", "Ti", "Ti", "Ti", "Ti", "Ti", "Ti", "Ti", "Ti", "Ti", "Ti", "Ti", "Ti", "Ti", "Ti", "Ti", "Ti", "Ti", "Ti", "Ti", "Ti", "Ti", "Ti", "Ti", "Ti", "Ti", "Ti", "Ti", "Ti", "Ti", "Ti", "Ti", "Ti", "Ti", "Ti", "Ti", "Ti", "Ti", "Ti", "Ti", "Ti", "Ti", "Ti", "Ti", "Ti", "Ti", "Ti", "Ti", "Ti", "Ti", "Ti", "Ti", "Ti", "Ti", "Ti", "Ti", "Ti", "Ti", "Ti", "Ti", "Ti", "Ti", "Ti", "Ti", "Ti", "Ti", "Ti", "Ti", "Ti", "Ti", "Ti", "Ti", "Ti", "Ti", "Ti", "Ti", "Ti", "Ti", "Ti", "Ti", "Ti", "Ti", "Ti", "Ti", "Ti", "Ti", "Ti", "Ti", "Ti", "Ti", "Ti", "Ti", "Ti", "Ti"], "cell": [[11.7404, 0.0, 0.0], [-5.8702, 10.167485, 0.0], [0.0, 0.0, 13.9107]], "positions": [[0.000944, 0.003896, 0.004883], [0.000944, 1.732648, 2.345278], [0.000944, 0.003896, 4.582995], [0.000944, 1.67703, 6.960233], [0.000944, 0.003896, 9.337471], [0.000944, 1.732648, 11.575188], [-1.498311, 2.550065, 0.004883], [-1.47273, 4.240125, 2.330823], [-1.463327, 2.546227, 4.653105], [-1.458642, 4.243338, 6.960233], [-1.463327, 2.546227, 9.267362], [-1.47273, 4.240125, 11.589643], [-2.929437, 5.090363, 0.004883], [-2.937411, 6.777027, 2.330823], [-2.937251, 5.085851, 4.647201], [-2.927585, 6.787621, 6.960233], [-2.937251, 5.085851, 9.273265], [-2.937411, 6.777027, 11.589643], [-4.413837, 7.599903, 0.004883], [-4.372113, 9.307005, 2.345278], [-4.399668, 7.63212, 4.653105], [-4.420279, 9.334814, 6.960233], [-4.399668, 7.63212, 9.267362], [-4.372113, 9.307005, 11.575188], [2.955619, 0.029205, 0.004883], [2.94079, 1.701217, 2.34643], [2.934802, 0.000826, 4.653105], [2.945569, 1.703976, 6.960233], [2.934802, 0.000826, 9.267362], [2.94079, 1.701217, 11.574037], [1.5002, 2.550065, 0.004883], [1.474618, 4.240125, 2.330823], [1.465215, 2.546227, 4.653105], [1.46053, 4.243338, 6.960233], [1.465215, 2.546227, 9.267362], [1.474618, 4.240125, 11.589643], [0.000944, 5.073227, 0.004883], [0.000944, 6.782219, 2.311797], [0.000944, 5.092569, 4.635911], [0.000944, 6.782219, 6.960233], [0.000944, 5.092569, 9.284555], [0.000944, 6.782219, 11.608669], [-1.479087, 7.636716, 0.004883], [-1.463737, 9.329506, 2.330823], [-1.462336, 7.627044, 4.635911], [-1.467999, 9.315699, 6.960233], [-1.462336, 7.627044, 9.284555], [-1.463737, 9.329506, 11.589643], [5.871144, -0.001553, 0.004883], [5.871144, 1.700906, 2.326059], [5.871144, 0.00747, 4.647201], [5.871144, 1.698226, 6.960233], [5.871144, 0.00747, 9.273265], [5.871144, 1.700906, 11.594407], [4.40645, 2.547416, 0.004883], [4.405698, 4.239134, 2.326059], [4.406214, 2.54728, 4.644751], [4.403377, 4.240474, 6.960233], [4.406214, 2.54728, 9.275715], [4.405698, 4.239134, 11.594407], [2.931325, 5.090363, 0.004883], [2.939299, 6.777027, 2.330823], [2.939139, 5.085851, 4.647201], [2.929473, 6.787621, 6.960233], [2.939139, 5.085851, 9.273265], [2.939299, 6.777027, 11.589643], [1.480975, 7.636716, 0.004883], [1.465625, 9.329506, 2.330823], [1.464224, 7.627044, 4.635911], [1.469887, 9.315699, 6.960233], [1.464224, 7.627044, 9.284555], [1.465625, 9.329506, 11.589643], [8.786669, 0.029205, 0.004883], [8.801498, 1.701217, 2.34643], [8.807486, 0.000826, 4.653105], [8.796719, 1.703976, 6.960233], [8.807486, 0.000826, 9.267362], [8.801498, 1.701217, 11.574037], [7.335838, 2.547416, 0.004883], [7.33659, 4.239134, 2.326059], [7.336074, 2.54728, 4.644751], [7.338911, 4.240474, 6.960233], [7.336074, 2.54728, 9.275715], [7.33659, 4.239134, 11.594407], [5.871144, 5.084341, 0.004883], [5.871144, 6.776739, 2.34643], [5.871144, 5.084613, 4.644751], [5.871144, 6.771221, 6.960233], [5.871144, 5.084613, 9.275715], [5.871144, 6.776739, 11.574037], [4.415725, 7.599903, 0.004883], [4.374001, 9.307005, 2.345278], [4.401556, 7.63212, 4.653105], [4.422167, 9.334814, 6.960233], [4.401556, 7.63212, 9.267362], [4.374001, 9.307005, 11.575188]]}}, {"cell": "close-packed stack, pure, with no fault", "k_mesh": [15, 15, 6], "energy_eV": -60104.81700104462, "stress_GPa": [[-0.0911, -0.0, 0.0], [-0.0, -0.0911, 0.0], [0.0, 0.0, -0.0926]], "total_site_moment_bohr_magnetons": 0.0, "start_made_by": "the ideal lattice", "start_angstrom": {"symbols": ["Ti", "Ti", "Ti", "Ti", "Ti", "Ti", "Ti", "Ti", "Ti", "Ti", "Ti", "Ti", "Ti", "Ti", "Ti", "Ti", "Ti", "Ti", "Ti", "Ti", "Ti", "Ti", "Ti", "Ti"], "cell": [[5.87, 0.0, 0.0], [2.935, 5.083569, 0.0], [0.0, 0.0, 13.911]], "positions": [[0.0, 0.0, 0.0], [7.3375, 4.236308, 2.3185], [1.4675, 2.541785, 0.0], [5.87, 1.694523, 2.3185], [2.935, 0.0, 0.0], [4.4025, 4.236308, 2.3185], [4.4025, 2.541785, 0.0], [2.935, 1.694523, 2.3185], [0.0, 0.0, 4.637], [7.3375, 4.236308, 6.9555], [1.4675, 2.541785, 4.637], [5.87, 1.694523, 6.9555], [2.935, 0.0, 4.637], [4.4025, 4.236308, 6.9555], [4.4025, 2.541785, 4.637], [2.935, 1.694523, 6.9555], [0.0, 0.0, 9.274], [7.3375, 4.236308, 11.5925], [1.4675, 2.541785, 9.274], [5.87, 1.694523, 11.5925], [2.935, 0.0, 9.274], [4.4025, 4.236308, 11.5925], [4.4025, 2.541785, 9.274], [2.935, 1.694523, 11.5925]]}, "relaxed_by_dft_angstrom": {"symbols": ["Ti", "Ti", "Ti", "Ti", "Ti", "Ti", "Ti", "Ti", "Ti", "Ti", "Ti", "Ti", "Ti", "Ti", "Ti", "Ti", "Ti", "Ti", "Ti", "Ti", "Ti", "Ti", "Ti", "Ti"], "cell": [[5.87, 0.0, 0.0], [2.935, 5.083569, 0.0], [0.0, 0.0, 13.911]], "positions": [[-0.0, 0.0, 0.0], [7.3375, 4.236308, 2.3185], [1.4675, 2.541785, 0.0], [5.87, 1.694523, 2.3185], [2.935, 0.0, 0.0], [4.4025, 4.236308, 2.3185], [4.4025, 2.541785, 0.0], [2.935, 1.694523, 2.3185], [-0.0, 0.0, 4.637], [7.3375, 4.236308, 6.9555], [1.4675, 2.541785, 4.637], [5.87, 1.694523, 6.9555], [2.935, 0.0, 4.637], [4.4025, 4.236308, 6.9555], [4.4025, 2.541785, 4.637], [2.935, 1.694523, 6.9555], [-0.0, 0.0, 9.274], [7.3375, 4.236308, 11.5925], [1.4675, 2.541785, 9.274], [5.87, 1.694523, 11.5925], [2.935, 0.0, 9.274], [4.4025, 4.236308, 11.5925], [4.4025, 2.541785, 9.274], [2.935, 1.694523, 11.5925]]}}, {"cell": "close-packed stack, pure, with a fault", "k_mesh": [15, 15, 6], "energy_eV": -60104.166062664975, "stress_GPa": [[0.0061, 0.0, -0.0003], [0.0, 0.0061, 0.0002], [-0.0003, 0.0002, -1.2946]], "total_site_moment_bohr_magnetons": 0.0, "start_made_by": "the ideal lattice", "start_angstrom": {"symbols": ["Ti", "Ti", "Ti", "Ti", "Ti", "Ti", "Ti", "Ti", "Ti", "Ti", "Ti", "Ti", "Ti", "Ti", "Ti", "Ti", "Ti", "Ti", "Ti", "Ti", "Ti", "Ti", "Ti", "Ti"], "cell": [[5.87, 0.0, 0.0], [2.935, 5.083569, 0.0], [-1.4675, 0.847262, 13.911]], "positions": [[0.0, 0.0, 0.0], [7.3375, 4.236308, 2.3185], [1.4675, 2.541785, 0.0], [5.87, 1.694523, 2.3185], [2.935, 0.0, 0.0], [4.4025, 4.236308, 2.3185], [4.4025, 2.541785, 0.0], [2.935, 1.694523, 2.3185], [2.935, 5.083569, 4.637], [1.4675, 4.236308, 6.9555], [1.4675, 2.541785, 4.637], [-0.0, 1.694523, 6.9555], [5.87, 5.083569, 4.637], [4.4025, 4.236308, 6.9555], [4.4025, 2.541785, 4.637], [2.935, 1.694523, 6.9555], [2.935, 5.083569, 9.274], [1.4675, 4.236308, 11.5925], [1.4675, 2.541785, 9.274], [-0.0, 1.694523, 11.5925], [5.87, 5.083569, 9.274], [4.4025, 4.236308, 11.5925], [4.4025, 2.541785, 9.274], [2.935, 1.694523, 11.5925]]}, "relaxed_by_dft_angstrom": {"symbols": ["Ti", "Ti", "Ti", "Ti", "Ti", "Ti", "Ti", "Ti", "Ti", "Ti", "Ti", "Ti", "Ti", "Ti", "Ti", "Ti", "Ti", "Ti", "Ti", "Ti", "Ti", "Ti", "Ti", "Ti"], "cell": [[5.87, 0.0, 0.0], [2.935, 5.083569, 0.0], [-1.4675, 0.847262, 13.911]], "positions": [[0.000113, -6.5e-05, 0.008602], [7.337815, 4.236126, 2.331054], [1.467613, 2.541719, 0.008602], [5.870315, 1.694342, 2.331054], [2.935113, -6.5e-05, 0.008602], [4.402815, 4.236126, 2.331054], [4.402613, 2.541719, 0.008602], [2.935315, 1.694342, 2.331054], [2.935317, 5.083386, 4.650367], [1.467183, 4.236491, 6.942133], [1.467817, 2.541601, 4.650367], [-0.000317, 1.694707, 6.942133], [5.870317, 5.083386, 4.650367], [4.402183, 4.236491, 6.942133], [4.402817, 2.541601, 4.650367], [2.934683, 1.694707, 6.942133], [2.934685, 5.083751, 9.261446], [1.467387, 4.236373, 11.583898], [1.467185, 2.541966, 9.261446], [-0.000113, 1.694589, 11.583898], [5.869685, 5.083751, 9.261446], [4.402387, 4.236373, 11.583898], [4.402185, 2.541966, 9.261446], [2.934887, 1.694589, 11.583898]]}}, {"cell": "close-packed stack, one Mg, with no fault", "k_mesh": [15, 15, 6], "energy_eV": -59526.34426764998, "stress_GPa": [[-0.1362, 0.0, -0.0], [0.0, -0.1362, -0.0], [-0.0, -0.0, -0.0328]], "total_site_moment_bohr_magnetons": 0.0, "start_made_by": "the ideal lattice", "start_angstrom": {"symbols": ["Mg", "Ti", "Ti", "Ti", "Ti", "Ti", "Ti", "Ti", "Ti", "Ti", "Ti", "Ti", "Ti", "Ti", "Ti", "Ti", "Ti", "Ti", "Ti", "Ti", "Ti", "Ti", "Ti", "Ti"], "cell": [[5.882, 0.0, 0.0], [2.941, 5.093961, 0.0], [0.0, 0.0, 13.941]], "positions": [[0.0, 0.0, 0.0], [7.3525, 4.244968, 2.3235], [1.4705, 2.546981, 0.0], [5.882, 1.697987, 2.3235], [2.941, 0.0, 0.0], [4.4115, 4.244968, 2.3235], [4.4115, 2.546981, 0.0], [2.941, 1.697987, 2.3235], [0.0, 0.0, 4.647], [7.3525, 4.244968, 6.9705], [1.4705, 2.546981, 4.647], [5.882, 1.697987, 6.9705], [2.941, 0.0, 4.647], [4.4115, 4.244968, 6.9705], [4.4115, 2.546981, 4.647], [2.941, 1.697987, 6.9705], [0.0, 0.0, 9.294], [7.3525, 4.244968, 11.6175], [1.4705, 2.546981, 9.294], [5.882, 1.697987, 11.6175], [2.941, 0.0, 9.294], [4.4115, 4.244968, 11.6175], [4.4115, 2.546981, 9.294], [2.941, 1.697987, 11.6175]]}, "relaxed_by_dft_angstrom": {"symbols": ["Mg", "Ti", "Ti", "Ti", "Ti", "Ti", "Ti", "Ti", "Ti", "Ti", "Ti", "Ti", "Ti", "Ti", "Ti", "Ti", "Ti", "Ti", "Ti", "Ti", "Ti", "Ti", "Ti", "Ti"], "cell": [[5.882, 0.0, 0.0], [2.941, 5.093961, 0.0], [0.0, 0.0, 13.941]], "positions": [[-0.0, 0.0, -0.0], [7.333949, 4.234257, 2.353264], [1.499099, 2.530469, -0.0], [5.882, 1.719409, 2.353264], [2.941, 0.033024, -0.0], [4.430051, 4.234257, 2.353264], [4.382901, 2.530469, -0.0], [2.941, 1.697987, 2.372785], [-0.0, 0.0, 4.606608], [7.360636, 4.249665, 6.9705], [1.468083, 2.548376, 4.661892], [5.882, 1.688593, 6.9705], [2.941, -0.00279, 4.661892], [4.403364, 4.249665, 6.9705], [4.413917, 2.548376, 4.661892], [2.941, 1.697987, 6.9705], [-0.0, 0.0, 9.334392], [7.333949, 4.234257, 11.587736], [1.468083, 2.548376, 9.279108], [5.882, 1.719409, 11.587736], [2.941, -0.00279, 9.279108], [4.430051, 4.234257, 11.587736], [4.413917, 2.548376, 9.279108], [2.941, 1.697987, 11.568215]]}}, {"cell": "close-packed stack, one Mg in layer 1 from a fault", "k_mesh": [15, 15, 6], "energy_eV": -59525.76759998799, "stress_GPa": [[-0.091, 0.002, 0.0016], [0.002, -0.0887, -0.0009], [0.0016, -0.0009, -1.1011]], "total_site_moment_bohr_magnetons": 0.0, "start_made_by": "the ideal lattice", "start_angstrom": {"symbols": ["Mg", "Ti", "Ti", "Ti", "Ti", "Ti", "Ti", "Ti", "Ti", "Ti", "Ti", "Ti", "Ti", "Ti", "Ti", "Ti", "Ti", "Ti", "Ti", "Ti", "Ti", "Ti", "Ti", "Ti"], "cell": [[5.882, 0.0, 0.0], [2.941, 5.093961, 0.0], [-1.4705, 0.848994, 13.941]], "positions": [[0.0, 0.0, 0.0], [7.3525, 4.244968, 2.3235], [1.4705, 2.546981, 0.0], [5.882, 1.697987, 2.3235], [2.941, 0.0, 0.0], [4.4115, 4.244968, 2.3235], [4.4115, 2.546981, 0.0], [2.941, 1.697987, 2.3235], [2.941, 5.093961, 4.647], [1.4705, 4.244968, 6.9705], [1.4705, 2.546981, 4.647], [-0.0, 1.697987, 6.9705], [5.882, 5.093961, 4.647], [4.4115, 4.244968, 6.9705], [4.4115, 2.546981, 4.647], [2.941, 1.697987, 6.9705], [2.941, 5.093961, 9.294], [1.4705, 4.244968, 11.6175], [1.4705, 2.546981, 9.294], [-0.0, 1.697987, 11.6175], [5.882, 5.093961, 9.294], [4.4115, 4.244968, 11.6175], [4.4115, 2.546981, 9.294], [2.941, 1.697987, 11.6175]]}, "relaxed_by_dft_angstrom": {"symbols": ["Mg", "Ti", "Ti", "Ti", "Ti", "Ti", "Ti", "Ti", "Ti", "Ti", "Ti", "Ti", "Ti", "Ti", "Ti", "Ti", "Ti", "Ti", "Ti", "Ti", "Ti", "Ti", "Ti", "Ti"], "cell": [[5.882, 0.0, 0.0], [2.941, 5.093961, 0.0], [-1.4705, 0.848994, 13.941]], "positions": [[0.001102, -0.000636, -0.013028], [7.340117, 4.236435, 2.368567], [1.473969, 2.544978, 0.012615], [5.883198, 1.712978, 2.368567], [2.942482, 0.004697, 0.01487], [4.425718, 4.236759, 2.368468], [4.408173, 2.543348, 0.01487], [2.940544, 1.69825, 2.403423], [2.942899, 5.092865, 4.608165], [1.474843, 4.251993, 6.95422], [1.466794, 2.549121, 4.67072], [-0.003912, 1.690714, 6.95422], [5.881305, 5.088922, 4.675063], [4.407117, 4.247499, 6.961613], [4.415516, 2.550102, 4.675063], [2.944686, 1.695859, 6.968384], [2.935982, 5.096858, 9.285934], [1.470569, 4.185937, 11.561743], [1.469716, 2.547433, 9.268859], [0.051156, 1.727443, 11.561743], [5.886148, 5.096711, 9.293201], [4.409231, 4.246278, 11.571272], [4.411193, 2.542014, 9.293201], [2.887455, 1.728902, 11.568248]]}}, {"cell": "close-packed stack, one Mg in layer 2 from a fault", "k_mesh": [15, 15, 6], "energy_eV": -59525.77557639862, "stress_GPa": [[-0.1121, 0.0032, -0.0012], [0.0032, -0.1083, 0.0007], [-0.0012, 0.0007, -1.1289]], "total_site_moment_bohr_magnetons": 0.0, "start_made_by": "the ideal lattice", "start_angstrom": {"symbols": ["Ti", "Mg", "Ti", "Ti", "Ti", "Ti", "Ti", "Ti", "Ti", "Ti", "Ti", "Ti", "Ti", "Ti", "Ti", "Ti", "Ti", "Ti", "Ti", "Ti", "Ti", "Ti", "Ti", "Ti"], "cell": [[5.882, 0.0, 0.0], [2.941, 5.093961, 0.0], [-1.4705, 0.848994, 13.941]], "positions": [[0.0, 0.0, 0.0], [7.3525, 4.244968, 2.3235], [1.4705, 2.546981, 0.0], [5.882, 1.697987, 2.3235], [2.941, 0.0, 0.0], [4.4115, 4.244968, 2.3235], [4.4115, 2.546981, 0.0], [2.941, 1.697987, 2.3235], [2.941, 5.093961, 4.647], [1.4705, 4.244968, 6.9705], [1.4705, 2.546981, 4.647], [-0.0, 1.697987, 6.9705], [5.882, 5.093961, 4.647], [4.4115, 4.244968, 6.9705], [4.4115, 2.546981, 4.647], [2.941, 1.697987, 6.9705], [2.941, 5.093961, 9.294], [1.4705, 4.244968, 11.6175], [1.4705, 2.546981, 9.294], [-0.0, 1.697987, 11.6175], [5.882, 5.093961, 9.294], [4.4115, 4.244968, 11.6175], [4.4115, 2.546981, 9.294], [2.941, 1.697987, 11.6175]]}, "relaxed_by_dft_angstrom": {"symbols": ["Ti", "Mg", "Ti", "Ti", "Ti", "Ti", "Ti", "Ti", "Ti", "Ti", "Ti", "Ti", "Ti", "Ti", "Ti", "Ti", "Ti", "Ti", "Ti", "Ti", "Ti", "Ti", "Ti", "Ti"], "cell": [[5.882, 0.0, 0.0], [2.941, 5.093961, 0.0], [-1.4705, 0.848994, 13.941]], "positions": [[0.053956, 0.03092, -0.026981], [7.352589, 4.244916, 2.320208], [1.470701, 2.484793, -0.026981], [5.850358, 1.716256, 2.339051], [2.887029, 0.03116, -0.026349], [4.411695, 4.208583, 2.340207], [4.411253, 2.547123, -0.021842], [2.972607, 1.716011, 2.340207], [2.956449, 5.103011, 4.684622], [1.470448, 4.244998, 6.918242], [1.470387, 2.529076, 4.684622], [0.002526, 1.696529, 6.971927], [5.866595, 5.102855, 4.684887], [4.411164, 4.248121, 6.975122], [4.411441, 2.547015, 4.711924], [2.938101, 1.696702, 6.975122], [2.936846, 5.090395, 9.279869], [1.469789, 4.245379, 11.606633], [1.471512, 2.552361, 9.279869], [-0.000975, 1.69855, 11.604515], [5.886143, 5.09157, 9.285207], [4.412354, 4.24377, 11.611065], [4.410566, 2.54752, 9.28779], [2.942464, 1.697847, 11.611065]]}}, {"cell": "close-packed stack, one Mg in layer 3 from a fault", "k_mesh": [15, 15, 6], "energy_eV": -59525.66797233997, "stress_GPa": [[-0.0387, -0.0086, -0.0011], [-0.0086, -0.0486, 0.0006], [-0.0011, 0.0006, -1.1982]], "total_site_moment_bohr_magnetons": 0.0, "start_made_by": "the ideal lattice", "start_angstrom": {"symbols": ["Ti", "Ti", "Ti", "Ti", "Ti", "Ti", "Ti", "Ti", "Mg", "Ti", "Ti", "Ti", "Ti", "Ti", "Ti", "Ti", "Ti", "Ti", "Ti", "Ti", "Ti", "Ti", "Ti", "Ti"], "cell": [[5.882, 0.0, 0.0], [2.941, 5.093961, 0.0], [-1.4705, 0.848994, 13.941]], "positions": [[0.0, 0.0, 0.0], [7.3525, 4.244968, 2.3235], [1.4705, 2.546981, 0.0], [5.882, 1.697987, 2.3235], [2.941, 0.0, 0.0], [4.4115, 4.244968, 2.3235], [4.4115, 2.546981, 0.0], [2.941, 1.697987, 2.3235], [2.941, 5.093961, 4.647], [1.4705, 4.244968, 6.9705], [1.4705, 2.546981, 4.647], [-0.0, 1.697987, 6.9705], [5.882, 5.093961, 4.647], [4.4115, 4.244968, 6.9705], [4.4115, 2.546981, 4.647], [2.941, 1.697987, 6.9705], [2.941, 5.093961, 9.294], [1.4705, 4.244968, 11.6175], [1.4705, 2.546981, 9.294], [-0.0, 1.697987, 11.6175], [5.882, 5.093961, 9.294], [4.4115, 4.244968, 11.6175], [4.4115, 2.546981, 9.294], [2.941, 1.697987, 11.6175]]}, "relaxed_by_dft_angstrom": {"symbols": ["Ti", "Ti", "Ti", "Ti", "Ti", "Ti", "Ti", "Ti", "Mg", "Ti", "Ti", "Ti", "Ti", "Ti", "Ti", "Ti", "Ti", "Ti", "Ti", "Ti", "Ti", "Ti", "Ti", "Ti"], "cell": [[5.882, 0.0, 0.0], [2.941, 5.093961, 0.0], [-1.4705, 0.848994, 13.941]], "positions": [[-0.000604, 0.000349, 0.065569], [7.327125, 4.228022, 2.304882], [1.466992, 2.549006, -0.015267], [5.883988, 1.728436, 2.304882], [2.940258, -0.004211, -0.010898], [4.437766, 4.229803, 2.30696], [4.414776, 2.549729, -0.010898], [2.940103, 1.698505, 2.288105], [2.939887, 5.094604, 4.646215], [1.454932, 4.234431, 6.98633], [1.500366, 2.529738, 4.665594], [0.001341, 1.716738, 6.98633], [5.881375, 5.128737, 4.665642], [4.427712, 4.235608, 6.983501], [4.381071, 2.530134, 4.665642], [2.940308, 1.698387, 7.011893], [2.939702, 5.094711, 9.234717], [1.477345, 4.252735, 11.607777], [1.469946, 2.547301, 9.305027], [-0.003304, 1.688176, 11.607777], [5.883389, 5.094539, 9.2984], [4.405106, 4.248659, 11.587473], [4.411694, 2.545489, 9.2984], [2.944723, 1.695838, 11.62595]]}}], "run_times": ["r²SCAN lattice constants in the DFT code (2 atoms): 86 s on 16 vCPUs (Intel Xeon).", "r²SCAN equation of state in the DFT code (2 atoms): 23 s on 16 vCPUs (Intel Xeon).", "vibrations with the learned potential PET-MAD (96 atoms): 45 s on 16 vCPUs (AMD EPYC).", "search for sites, and vibrations, with the learned potential PET-MAD (96 atoms): 60 s on 16 vCPUs (Intel Xeon).", "r²SCAN relaxation, 4 runs (24 to 96 atoms): 23 to 348 s each on 16 vCPUs (AMD EPYC).", "r²SCAN relaxation, 4 runs (24 atoms): 315 to 625 s each on 60 vCPUs (AMD EPYC).", "search for states of lower symmetry with the learned potential PET-MAD (24 atoms): 27 s on 16 vCPUs (Intel Xeon)."]}